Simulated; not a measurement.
{"formula": "MgGeP2", "space_group": "I-42d", "property": "surface energy and band edges", "of": {"face": "(0 0 1)", "termination": "half a plane of P, with MgGe at 1.33 Å beneath it as cut"}, "method": {"name": "r²SCAN on a slab, with HSE06 for the band edges that are marked so", "program": "dft", "known_error": "In our tests on ten faces, ionisation energies were on average 0.4 eV off in HSE06 and 0.8 in r²SCAN, and up to 1.1 and 1.7 too low (MgO), and seven faces' affinities 0.3 and 0.4 eV off on average, and up to 0.9 and 1.2; the surface energy is untested."}, "notes": ["The band edges are the crystal's own, and leave out the face's states in the gap.", "The cut leaves half of one plane on each side, and a face that ends in a whole plane can have very different values.", "The cut breaks 6.0 Ge–P (2.33 Å) and 6.0 Mg–P (2.54 Å) bonds per nm², for the two new faces together.", "The slab is bare and stoichiometric. A learned potential (PET-OMat) chose its cut and starting positions, from which r²SCAN relaxed it, with its middle held. A reconstruction may have been missed.", "The remaining notes are on the crystal's structure and ground state.", "The gap in r²SCAN is typically 20 to 30% too narrow, by our tests."], "caution": "Some of these results are doubtful; see the notes after them.", "structure": {"cell": {"a": 5.766, "c": 10.611}, "sites": [["Mg", "4a", 0, 0, 0], ["Ge", "4b", 0, 0, 0.5], ["P", "8d", 0.2805, 0.25, 0.125]], "relaxed_in": "r²SCAN", "starting_structure": "a calculated one from the Materials Project", "slab": {"atoms": 64, "thickness_A": 21.2, "surface_cell": {"a": 5.77, "b": 11.53, "gamma": 90.0}}}, "values": {"surface_energy_J_per_m2": 0.96, "ionisation_energy_eV": 5.63, "electron_affinity_eV": 3.9, "ionisation_energy_hse06_eV": 5.9, "electron_affinity_hse06_eV": 3.8, "gap_at_face_eV": 0.49, "filled_surface_states_above_valence_top_eV": 0.56, "empty_surface_states_below_conduction_bottom_eV": 0.68, "tensile_surface_stress_averaged_over_directions_N_per_m": 1.3, "outer_atoms_move_out_from_slab_middle_A": {"P": 0.08}}, "ground_state": {"method": "r²SCAN", "program": "dft", "energy_above_hull_meV_per_atom": 4, "magnetic_order": "none"}, "notes_on_the_results": {"notes": ["Relaxing forms new P–P bonds of 2.22 Å.", "It moves Ge atoms by up to 1.0 Å, so the values are of a face that has rearranged, and may no longer end as it was cut.", "Those states suggest that broken Ge–P bonds are left dangling, and a face that rebonds can have a far lower energy and other band edges."]}, "run_times": {"this_property": ["The learned potential PET-OMat, first guess at the structure, which DFT may not use (8 atoms): 12 s on 4 vCPUs (AMD EPYC).", "The learned potential PET-OMat, screening and relaxations of candidate slabs, 3 runs (at most 128 atoms): from 49 s (1 face) to 3.5 min (13 faces) on 16 vCPUs, summing to 5.6 min.", "r²SCAN relaxation in a fixed cell, 8 runs (cell with vacuum): from 33 s (24 atoms, 9 k-points, 3 steps) to 7.8 min (64 atoms, 6 k-points, 8 steps) on 16 vCPUs, summing to 27 min.", "r²SCAN single point, 10 runs: from 4 s (8 atoms, 54 k-points) to 51 s (8 atoms, 1,170 k-points) on 4 vCPUs (AMD EPYC), summing to 3.2 min.", "r²SCAN single point, 17 runs: from 15 s (16 atoms, 105 k-points) to 12 min (64 atoms, 54 k-points, cell with vacuum) on 16 vCPUs, summing to 29 min.", "r²SCAN single point with band energies, 4 runs (cell with vacuum): from 96 s (40 atoms, 9 k-points, bands at 20 k-points) to 7.5 min (64 atoms, 15 k-points, bands at 18 k-points) on 16 vCPUs, summing to 17 min.", "r²SCAN single point with band energies (8 atoms, 75 k-points, bands at 1 k-point): 3 s on 4 vCPUs (AMD EPYC).", "HSE06 single point with band energies (8 atoms, 75 k-points, bands at 3 k-points): 31 s on 16 vCPUs (AMD EPYC).", "HSE06 single point, 4 runs (cell with vacuum): from 77 s (24 atoms, 4 k-points) to 21 min (48 atoms, 3 k-points) on 16 vCPUs, summing to 49 min.", "Together these used 35 vCPU-hours.", "These runs were for 6 cuts of its faces together."]}}